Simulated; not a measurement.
{"property": "capture of carriers at a defect's level", "host": "crystalline InGaZnO₄, with Ga and Zn ordered in rows", "formula": "InGaZnO4", "space_group": "P2/m", "defect": "Si on a site of Ga next to a vacancy of In", "symbol": "Si_Ga–v_In", "level": "(-1/-2)", "lies_on": "site 2 of In's 2 kinds (6 O at a mean 2.19 Å in the crystal)", "series": ["Capture at the levels of Si_Ga–v_In in crystalline InGaZnO₄, with Ga and Zn ordered in rows", "Capture at the (-1/-2) level of Si_Ga in crystalline InGaZnO₄, with Ga and Zn ordered in rows, alone and with a neighbouring defect", "Capture at the (-1/-2) level of v_In in crystalline InGaZnO₄, with Ga and Zn ordered in rows, alone and with a neighbouring defect"], "method": "Every value is calculated by DFT, and not measured, in our plane-wave PAW DFT code. Each is under its method's name: the screened hybrid HSE06; DD-r²SCAN, which is r²SCAN with a share of 1/ε∞ = 0.247 of unscreened exact exchange; the middle-range hybrid HISS; or plain r²SCAN, whose gap is too narrow. The cell has 168 sites, on r²SCAN's lattice, with one mean-value k-point and smooth cutoffs centred on 510 eV (HSE06 and HISS) and 540 eV (DD-r²SCAN and r²SCAN). Each charge's start came from a search of many sites, shapes and spins in r²SCAN and HSE06, on an earlier build. HSE06 relaxed those starts. To find two states that a downhill path joins, one charge's structure is then given the other charge and relaxed. Each method relaxed both states at those spins, and followed each along the line through the minima, with closed shells kept unpolarised. Lower electronic states were searched for at both minima's structures, and not at the other points. The points take a looser SCF tolerance than the default, which moved a test's energy by under 0.2 meV. Where the carrier leaves its orbital on the defect, the difference of the two curves is extended as a straight line. Levels have Kumagai and Oba's correction (Phys. Rev. B 89, 195205), and count from that method's own band edges. The ions beyond the cell are added, as a second vibration that a point charge displaces, to the relaxation energies, Huang–Rhys factors, light, barriers and cross-sections. Cross-sections follow Alkauskas, Yan and Van de Walle (Phys. Rev. B 90, 075202), on each method's anharmonic curves. All take HSE06's electron–phonon coupling with the bands within 26 meV of the edge, uncorrected for the cell's charge, and a point charge's Sommerfeld factor at HSE06's harmonic mean mass. That analysis is by our own code. There is no spin–orbit coupling, dispersion term, vibrational entropy or narrowing of the gap by vibrations.", "lab_check": {"result": "This kind missed most of the marks that were set before it was compared with measurements. Only its levels passed. The figures are HSE06's, mostly for Si, Ge and GaN, and no gate oxide or silicon nitride was checked.", "levels": "Passed in HSE06 and DD-r²SCAN, and missed in the other two. 55 of 57 were found, and missed by 0.13 eV on average (10% of the gap), and by up to 0.67. DD-r²SCAN's missed by 0.13, HISS's by 0.18 and r²SCAN's by 0.28. Differences within a host missed by 0.14 eV, which is 90% of their mean size, though those over 0.2 eV had the right sign in 93% of pairs. The only three in oxides (Ga₂O₃ and ZnO) were all about 0.4 eV too shallow (34 to 71% of their depth). HSE06's gaps of GaN and AlN are 8% too narrow, and the other hybrids' 5 to 16% too wide. Oxides' gaps may be further off.", "relaxation_energies": "Missed. 20 were too large by 0.17 eV on average (53% of the measured mean), as an offset and not a factor, and the other hybrids' were larger still. In GaN about 0.07 eV of that comes from how the measured ones are defined. Changes within a host were good to 28%, and those over 0.1 eV had the right sign in 96% of pairs. Ten phonon energies were 37% too low, largely as they leave out the ions beyond the cell.", "light": "Missed. All 16 energies were too low, by 0.45 eV on average (17%; DD-r²SCAN's missed by 12% and HISS's by 11%) and by up to 1.3 in ZnO, though changes over 0.2 eV within a host all had the right sign. Ten widths in GaN were within 11% on average, but their order was unreliable.", "cross_sections": "Missed badly. 30 of 44 got a value. The 16 that release under three times their relaxation energy were off by a median factor of 10, and by up to 10⁵. The other 14 were off by a median factor of about 6,000, and by up to 10¹⁰ or more, nearly all too low, as were all 7 at attractive centres.", "barriers": "Missed. The cross-sections' own had a value for only 11, which missed by 0.02 eV on average, or as much as their size. Of the 16 classical barriers on the curves, 8 were under 0.1 eV, and the rest were 0.12 to 2.3 eV. So a high barrier or a small cross-section here doesn't show that the real capture is slow."}, "known_error": "A random sample, of 69 levels of 25 defects, was repeated in HSE06 in a cell about twice as large, at one k-point. In gaps over 2 eV the levels moved by 0.3% of the gap on average, the relaxation energies by 1.5% of their mean and the barriers by 5% of theirs. In narrower gaps those were 1.3%, 7% and 27%, the last mostly in a few cases. Cross-sections typically moved under twofold, but at worst by over 10⁵ (in Ge). By the later, fuller set of those repeats, about one in nine distances between the minima, and one in seven Huang–Rhys factors, moved by 10% or more. Searching 26 crossings in all coordinates changed their barriers by about 20% of their mean, and lowered 5 by over 0.1 eV. In a small cell, VASP's HSE06 repeated 172 sums of the two relaxation energies to 0.3% of their mean in the wider gaps, and to 0.5% in the narrower. In one more it ended in another electronic state, and was 55% higher. A barrier that rests on an extended curve is rough. Searching 61 defects again, with three times the random moves, found a lower state at 7 of their 183 stable charges (4%).", "definitions": "Q is the mass-weighted distance along the straight line from the higher charge's minimum (x = 0) to the lower's (x = 1). A charge's relaxation energy is its energy at the other's structure above its own minimum. Its phonon energy is from the cell's curvature along Q about that minimum, and its Huang–Rhys factor counts the phonons in its relaxation. A barrier on the curves is the least classical energy at which the two states meet, with the carrier at its band's edge. Tunnelling or a crossing off the line can make a real activation energy far lower, and a repulsive centre's field adds to it. Marcus's is (released − λ)²/4λ, for the mean relaxation energy λ, where the two are within twofold. A capture is inverted if it releases more than the final charge's relaxation energy. Light's energies are vertical ones, between the level and that band's edge. They're given where they lie in the gap and both charges keep the carrier on the defect, and don't show that it glows. A width is at half height, for a Gaussian. It takes one vibration along the line for all those in the cell, and so is narrower than they would give wherever soft and stiff ones both take part. A cross-section is for direct capture by many phonons alone, into one final structure, and is the coefficient over √(3kT/m), with the density-of-states mass. It leaves out capture through excited or hydrogen-like states, other vibrations, Auger capture and light, so a real one can be far larger. The carrier is taken to be in its band, though many oxides trap holes by themselves. A host's atom between the sites, with an empty site beside it, has sometimes just swung aside by about 1 Å, with its bonds whole. A small v is a vacancy.", "band_gap_eV": {"HSE06": 3.02, "DD-r²SCAN": 4.08, "HISS": 4.04, "r²SCAN": 1.79}, "level_above_valence_band_eV": {"HSE06": 1.24, "DD-r²SCAN": 1.93, "HISS": 1.83, "r²SCAN": 0.46}, "distance_between_the_minima_u½Å": {"HSE06": 3.07, "DD-r²SCAN": 3.18, "HISS": 3.26, "r²SCAN": 1.04}, "longest_move_of_an_atom_Å": {"HSE06": 0.19, "DD-r²SCAN": 0.2, "HISS": 0.21, "r²SCAN": 0.06}, "part_of_each_relaxation_energy_from_ions_beyond_the_cell_eV": 0.26, "states": [{"charge": -1, "net_spin_μB": 1, "structure_in_HSE06": "One Si lies 0.32 Å from a 5-fold site of Ga, with 4 O at 1.62 to 1.68 Å. A 6-fold site of In is empty, 3.36 Å from the Si.", "relaxation_is_a_rough_one_from_an_extended_curve_in": "HSE06 and r²SCAN", "relaxation_energy_eV": {"HSE06": 1.04, "DD-r²SCAN": 1.2, "HISS": 1.29, "r²SCAN": 0.35}, "phonon_energy_meV": {"HSE06": 26, "DD-r²SCAN": 27, "HISS": 27, "r²SCAN": 27}, "Huang_Rhys_factor": {"HSE06": 33.0, "DD-r²SCAN": 38.0, "HISS": 41.0, "r²SCAN": 7.1}}, {"charge": -2, "net_spin_μB": 0, "structure_in_HSE06": "One Si lies 0.33 Å from a 5-fold site of Ga, with 4 O at 1.62 to 1.68 Å. A 6-fold site of In is empty, 3.35 Å from the Si.", "relaxation_energy_eV": {"HSE06": 1.24, "DD-r²SCAN": 1.32, "HISS": 1.4, "r²SCAN": 0.4}, "phonon_energy_meV": {"HSE06": 32, "DD-r²SCAN": 32, "HISS": 32, "r²SCAN": 32}, "Huang_Rhys_factor": {"HSE06": 35.0, "DD-r²SCAN": 37.0, "HISS": 39.0, "r²SCAN": 7.9}}], "electron_capture": {"reaction": "Si_Ga–v_In(-1) + e⁻ → Si_Ga–v_In(-2)", "centre": "repulsive", "energy_released_eV": {"HSE06": 1.78, "DD-r²SCAN": 2.16, "HISS": 2.22, "r²SCAN": 1.33}, "barrier_on_the_curves_eV": {"HSE06": 0.05}, "Marcus's_barrier_eV": {"HSE06": 0.09, "DD-r²SCAN": 0.16, "HISS": 0.14, "r²SCAN": 0.61}, "emitted_light_eV": {"HSE06": 0.53, "DD-r²SCAN": 0.83, "HISS": 0.82, "r²SCAN": 0.94}, "its_width_at_0_K_eV": {"DD-r²SCAN": 0.52, "HISS": 0.53, "r²SCAN": 0.36}, "absorbed_light_that_frees_the_carrier_eV": {"DD-r²SCAN": 3.35, "HISS": 3.51}, "direct_multiphonon_cross_section_at_300_K_cm²": {"HSE06": 3.7e-18, "DD-r²SCAN": 8.3e-19, "HISS": 1e-18, "r²SCAN": 3.9e-21}, "its_range_among_the_hybrids_in_decades": 0.6, "in_HSE06": {"coupling_eV_per_u½Å": 0.031, "coupling_taken_at": "Si_Ga–v_In(-1)", "Sommerfeld_factor_at_300_K": 0.041, "coefficient_at_300_K_cm³_per_s": 8.7e-11, "cross_section_cm²": {"150 K": 7e-19, "450 K": 8.1e-18}, "its_activation_energy_near_300_K_eV": 0.06}}, "hole_capture": {"reaction": "Si_Ga–v_In(-2) + h⁺ → Si_Ga–v_In(-1)", "centre": "attractive", "energy_released_eV": {"HSE06": 1.24, "DD-r²SCAN": 1.93, "HISS": 1.83, "r²SCAN": 0.46}, "barrier_rests_on_an_extended_curve_in": "HSE06, DD-r²SCAN, HISS and r²SCAN", "barrier_on_the_curves_eV": {"HSE06": 0.01, "HISS": 0.06, "r²SCAN": 0.01}, "Marcus's_barrier_eV": {"HSE06": 0.0, "DD-r²SCAN": 0.09, "HISS": 0.04, "r²SCAN": 0.0}, "emitted_light_eV": {"DD-r²SCAN": 0.73, "HISS": 0.53}, "its_width_at_0_K_eV": {"DD-r²SCAN": 0.47}, "absorbed_light_that_frees_the_carrier_eV": {"HSE06": 2.49, "DD-r²SCAN": 3.25, "HISS": 3.23, "r²SCAN": 0.86}, "doubts_on_the_cross_section": "A value over 2.1e-14 cm² passes what s-wave scattering allows at 300 K, so it only shows that the capture is very fast.", "direct_multiphonon_cross_section_at_300_K_cm²": {"HSE06": 1.5e-13, "DD-r²SCAN": 5.4e-15, "HISS": 3.8e-14, "r²SCAN": 3.4e-14}, "its_range_among_the_hybrids_in_decades": 1.4, "in_HSE06": {"coupling_eV_per_u½Å": 0.013, "coupling_taken_at": "Si_Ga–v_In(-1)", "Sommerfeld_factor_at_300_K": 35.0, "coefficient_at_300_K_cm³_per_s": 1.3e-06, "cross_section_cm²": {"150 K": 3e-13, "450 K": 1e-13}, "its_activation_energy_near_300_K_eV": -0.03}}, "agreement_between_methods": {"the_level_lies": {"in the gap's lower half": "HSE06, DD-r²SCAN, HISS and r²SCAN"}, "the_lower_barrier_on_the_curves_is": {"neither, within 0.05 eV or both too high": "HSE06 and DD-r²SCAN", "the hole's": "HISS and r²SCAN"}, "the_electron's_capture_is": {"inverted": "HSE06, DD-r²SCAN, HISS and r²SCAN"}, "the_hole's_capture_is": {"inverted": "HSE06, DD-r²SCAN, HISS and r²SCAN"}, "range_of_λ_among_the_hybrids_as_percent_of_its_mean": 17}, "atoms_in_HSE06": {"orbital_that_takes_the_carrier": "By Löwdin's projections at x = 0.5 and one k-point, which can make like atoms differ, it has 80% on O5 (mostly p), and 2% on the half of the atoms that is furthest from the defect.", "bonds_and_near_distances_that_change_most_Å_from_-1_to_-2": ["In1–O5 2.244 → 2.066", "In2–O5 2.237 → 2.060", "Zn1–O12 2.178 → 2.353", "Zn1–O5 2.023 → 1.885", "O7–O9 3.636 → 3.735", "O8–O5 3.621 → 3.715", "Zn1–O3 2.045 → 2.132", "O8–O9 4.891 → 4.976", "Ga1–O11 2.177 → 2.095"], "shortest_distances_between_a_vacancy's_neighbours_Å": ["O–O 3.09 → 3.09 (2.86 in the perfect crystal)", "O–O 3.11 → 3.15 (2.86 in the perfect crystal)", "O–O 3.12 → 3.16 (2.86 in the perfect crystal)", "O–O 3.14 → 3.15 (2.86 in the perfect crystal)", "O–O 3.19 → 3.23 (2.95 in the perfect crystal)", "O–O 3.24 → 3.29 (2.95 in the perfect crystal)"], "columns": "atom | place at x = 0, in Å from the defect's middle | move to x = 1, in Å | moments at x = 0 and 1, in μB | Bader charges likewise", "nearest_atoms": ["Si1 | 0.01 0.97 -1.37 | 0.01 -0.01 0.00 | 0.00 0.00 | 3.29 3.29", "O1 | -0.01 1.11 0.24 | 0.01 0.01 0.00 | 0.00 0.00 | -1.53 -1.52", "O2 | 1.38 1.73 -1.88 | 0.01 0.00 0.00 | 0.00 0.00 | -1.54 -1.54", "O3 | 0.05 -0.65 -1.79 | 0.01 0.00 -0.01 | 0.00 0.00 | -1.52 -1.53", "O4 | -1.39 1.76 -1.86 | 0.01 0.00 0.00 | 0.00 0.00 | -1.52 -1.52", "O5 | -1.79 -1.99 0.23 | -0.06 -0.03 0.04 | 0.88 0.00 | -0.74 -1.29", "O6 | 1.85 0.09 2.49 | 0.01 0.00 0.00 | 0.00 0.00 | -1.29 -1.29", "O7 | -0.04 -3.09 2.55 | 0.01 -0.05 0.03 | 0.01 0.00 | -1.31 -1.32", "O8 | 1.82 -2.00 0.14 | 0.03 -0.01 -0.01 | 0.00 0.00 | -1.31 -1.32", "O9 | -1.88 0.05 2.59 | -0.04 0.03 0.03 | 0.01 0.00 | -1.31 -1.32", "O10 | 0.03 0.96 -4.16 | 0.00 0.00 0.00 | 0.00 0.00 | -1.33 -1.34", "Zn1 | -1.61 -1.84 -1.78 | -0.06 -0.04 0.18 | 0.02 0.00 | 1.37 1.35", "In1 | -1.64 -3.86 1.46 | 0.00 0.10 -0.10 | 0.01 0.00 | 1.98 1.98", "In2 | -3.33 -0.94 1.46 | 0.08 -0.05 -0.09 | 0.01 0.00 | 1.98 1.97", "O11 | -3.38 -1.01 -2.03 | -0.04 0.01 -0.05 | 0.01 0.00 | -1.33 -1.34", "O12 | -1.71 -1.93 -3.96 | -0.01 -0.01 0.00 | 0.00 0.00 | -1.34 -1.34", "Ga1 | -3.36 -0.98 -4.21 | 0.00 -0.01 0.04 | 0.00 0.00 | 1.98 1.98"]}, "curves_in_HSE06": {"columns": "x | Q in u½Å | the cell's energy in eV above its own minimum, of Si_Ga–v_In(-1) | of Si_Ga–v_In(-2). Brackets mark a point that the curve leaves out, as one charge's electrons are changing their state there or before it, and a dash one that wasn't obtained.", "points": ["-1.89 | -5.80 | 2.599 | (6.360)", "-1.37 | -4.21 | 1.393 | 4.629", "-0.89 | -2.71 | 0.591 | 3.114", "-0.42 | -1.28 | 0.136 | 1.871", "0.00 | 0.00 | 0.000 | 0.981", "0.25 | 0.77 | 0.049 | 0.570", "0.50 | 1.53 | 0.198 | 0.262", "0.75 | 2.30 | 0.437 | 0.068", "1.00 | 3.07 | (0.662) | 0.000", "1.36 | 4.18 | (0.848) | 0.156", "1.70 | 5.22 | – | 0.621", "2.03 | 6.24 | – | 1.423", "2.37 | 7.25 | – | 2.627"]}, "host_crystal": {"primitive_cell_Å": ["6.6346 0.0248 0.0275", "-1.6479 2.8543 0.0000", "1.6985 0.9806 8.6074"], "supercell_matrix": [[-2, -3, 1], [0, 3, -1], [-1, -3, -1]], "nearest_image_Å": 13.2, "means_over_directions_in_r²SCAN": {"optical_permittivity": 4.05, "static_permittivity": 11.9, "mean_longitudinal_optical_phonon_meV": 70}, "masses_of_one_band_and_valley_in_HSE06": {"electron": {"density_of_states": 0.25, "harmonic_mean": 0.25}, "hole": {"density_of_states": 2.1, "harmonic_mean": 1.7}}}, "run_times": ["HSE06 relaxation and search for lower electronic states in our DFT code, 3 runs (167 atoms): 23 to 38 s each on one H100.", "HSE06 in our DFT code: both charges' relaxations, the points of both curves, and the searches for lower electronic states (167 atoms): 233 s on one H100.", "HSE06 relaxation of the perfect supercell, and band edges in the primitive cell, in our DFT code (168 atoms): 20 s on one H200.", "HSE06 electron–phonon couplings with the band edges in our DFT code (167 atoms): 188 s on one H100.", "DD-r²SCAN in our DFT code: both charges' relaxations, the points of both curves, and the searches for lower electronic states (167 atoms): 281 s on one H100.", "DD-r²SCAN relaxation of the perfect supercell, and band edges in the primitive cell, in our DFT code (168 atoms): 27 s on one H200.", "HISS in our DFT code: both charges' relaxations, the points of both curves, and the searches for lower electronic states (167 atoms): 345 s on one H100.", "HISS relaxation of the perfect supercell, and band edges in the primitive cell, in our DFT code (168 atoms): 41 s on one H200.", "r²SCAN in our DFT code: both charges' relaxations, the points of both curves, and the searches for lower electronic states (167 atoms): 1,173 s on 32 vCPUs (AMD EPYC 9755).", "r²SCAN relaxation of the perfect supercell, and band edges in the primitive cell, in our DFT code (168 atoms): 18 s on 32 vCPUs (AMD EPYC)."]}